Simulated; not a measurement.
{"formula": "Rh4Zn3In", "space_group": "R-3m", "property": "relaxed structure and formation energy", "method": {"name": "r²SCAN", "program": "dft", "known_error": "On alloys and other crystals with few anions or none in our tests, it missed measured formation enthalpies by 0.05 eV per atom and volumes by 1.5% on average. Its competing phases and elements may have used one too. Put on one zero, their energies agreed within 0.13 meV per atom in nine of ten, but about one magnetic run in fifty ended in another state."}, "notes": ["A learned potential took the relaxation's first steps, and DFT finished it. No distortion of lower symmetry was looked for, except any that an order of spins or orbitals brings, so the crystal may be unstable against one.", "The hull is built from a list of measured and predicted phases of these elements, in the same method. Most of those were relaxed by a learned potential and then loosely by DFT, which in a few left the potential's cell as it was.", "In our tests the cohesive energies of 22 transition metals missed by 0.4 eV per atom on average, and a compound carries its elements' errors in proportion.", "The states at the Fermi level are averaged over about 0.1 eV.", "A label such as Rh1 counts that element's sites, in the structure's order.", "The formation energy is relative to fcc Rh, hcp Zn and tetragonal In.", "Our list of phases has no other structure of this formula, so none was compared."], "structure": {"cell": {"a": 4.302, "c": 21.136}, "sites": [["Rh", "6c", 0, 0, 0.1218], ["Rh", "6c", 0, 0, 0.3725], ["Zn", "3a", 0, 0, 0], ["Zn", "6c", 0, 0, 0.2515], ["In", "3b", 0, 0, 0.5]], "relaxed_in": "r²SCAN", "before_relaxation": {"source": "a calculated one from the Alexandria database", "space_group": "R-3m", "cell": {"a": 4.35, "c": 21.393}, "sites": [["Rh", "6c", 0, 0, 0.1221], ["Rh", "6c", 0, 0, 0.3728], ["Zn", "3a", 0, 0, 0], ["Zn", "6c", 0, 0, 0.2517], ["In", "3b", 0, 0, 0.5]]}}, "values": {"formation_energy_eV_per_atom": -0.466, "energy_above_hull_meV_per_atom": 6, "cohesive_energy_eV_per_atom": 4.04, "band_gap_eV": 0.0, "states_at_fermi_level_per_eV_per_atom": 0.39, "unenhanced_sommerfeld_coefficient_mJ_per_K2_per_mol_of_atoms": 0.92, "density_g_per_cm3": 10.63, "volume_Å3_per_atom": 14.11, "magnetic_order": "none", "dimensions_of_bonding": 3, "is_polar": false, "nearest_neighbours_Å": {"Rh–Zn": 2.56, "Rh–In": 2.66}, "neighbours": {"Rh1": "5 Zn (1 at 2.57, 3 at 2.62 and 1 at 2.74 Å), 3 In at 2.66 Å and 6 Rh (3 at 3.04 and 3 at 3.13 Å)", "Rh2": "7 Zn (1 at 2.56, 3 at 2.62 and 3 at 2.64 Å), 1 In at 2.69 Å and 6 Rh (3 at 2.98 and 3 at 3.04 Å)", "Zn1": "8 Rh (2 at 2.57 and 6 at 2.62 Å) and 6 Zn at 3.03 Å", "Zn2": "8 Rh at 2.56 to 2.74 Å, 3 Zn at 3.03 Å and 3 In at 3.06 Å", "In": "8 Rh (6 at 2.66 and 2 at 2.69 Å) and 6 Zn at 3.06 Å"}, "lowest_mixture_of_other_formulas": [{"formula": "RhZn", "space_group": "Pm-3m", "share_of_atoms": 0.5, "formation_energy_eV_per_atom": -0.436, "structure_is_from": "the Materials Project"}, {"formula": "Rh2ZnIn", "space_group": "Fm-3m", "share_of_atoms": 0.5, "formation_energy_eV_per_atom": -0.507, "structure_is_from": "the Materials Project"}], "energy_above_that_mixture_meV_per_atom": 6}, "notes_on_the_results": {"notes": ["The relaxed crystal is itself among the listed phases, one from Alexandria.", "No lower state came from starting with parallel spins."]}, "run_times": {"relaxation_and_ground_state": ["The learned potential PET-MAD, first guess at the structure, which DFT may not use (8 atoms): 13 s on 4 vCPUs (AMD EPYC).", "r²SCAN single point, 5 runs (8 atoms): from 7 s (256 k-points, light settings) to 16 s (864 k-points) on 4 vCPUs (AMD EPYC), summing to 58 s.", "r²SCAN relaxation (8 atoms, 392 k-points, 5 steps): 14 s on 4 vCPUs (AMD EPYC).", "r²SCAN single point with band energies (8 atoms, 500 k-points, bands at 213 k-points): 12 s on 16 vCPUs (AMD EPYC).", "Together these used 8.9 vCPU-minutes."]}}